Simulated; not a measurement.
{"formula": "TiCoOsAl", "space_group": "F-43m", "property": "Bader charges", "method": {"name": "r²SCAN, with Bader's analysis of the density", "program": "our DFT code", "known_error": "In our tests on over 100 crystals, our DFT code's and VASP's mean charges of an element differed by 0.01 e in the median, and by about 0.3 e at most, in perchlorates, where our DFT code's match a calculation with all the electrons."}, "notes": ["A Bader charge is not an oxidation state: in a salt it's usually smaller, and in an alloy it also counts how the atoms share the space.", "Our own script averages the atoms' charges, and gives any maximum of the density on a bond between two like atoms of a non-metal or metalloid to those atoms.", "The values leave out spin–orbit coupling.", "The remaining notes are on the crystal's structure and ground state.", "r²SCAN puts the magnetic metals Cr, Fe and Co too low in energy beside many of their compounds, so one that has been made can seem unstable, most of all where that element is among its competing phases.", "The ground state's two gaps alone don't show whether spin–orbit coupling has inverted the bands.", "In an intermetallic compound, boride, carbide or silicide of a transition metal, the gap in r²SCAN can be too wide as well as too narrow."], "structure": {"cell": {"a": 5.946}, "sites": [["Ti", "4a", 0, 0, 0], ["Co", "4c", 0.25, 0.25, 0.25], ["Os", "4d", 0.75, 0.75, 0.75], ["Al", "4b", 0.5, 0.5, 0.5]], "relaxed_in": "r²SCAN", "starting_structure": "a calculated one from the Open Quantum Materials Database"}, "values": {"mean_charges_e": {"Ti": 1.48, "Co": -0.82, "Os": -2.69, "Al": 2.03}, "mean_basin_volumes_Å3": {"Ti": 8.6, "Co": 14.3, "Os": 24.6, "Al": 5.1}}, "ground_state": {"method": "r²SCAN", "program": "our DFT code", "energy_above_hull_meV_per_atom": 19, "magnetic_order": "none"}, "run_times": {"this_property": ["Our DFT code, r²SCAN single point with Bader charges (4 atoms, 9×9×9 k-mesh): 12 s on 4 vCPUs (Intel Xeon)."]}}